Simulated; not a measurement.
{"formula": "Fr2CuMnCl6", "space_group": "I4/mmm", "property": "refractive index and optical absorption", "method": {"name": "r²SCAN+U+rVV10 by independent particles, moved to HSE06's gap, without excitons, local fields, phonons or spin–orbit coupling", "program": "dft", "known_error": "We have no test on magnets, and in our tests on 54 other crystals with direct gaps over 1.2 eV, it missed the refractive index measured below the gap by 3% on average."}, "notes": ["The onsets share the error of HSE06's gap. In our tests on 44 magnetic insulators of 3d metals, HSE06 missed the measured gap, mostly an edge of absorption, by 0.7 eV on average, and was usually too wide.", "Coordinates of k are in the reciprocal axes of the conventional cell.", "The remaining notes are on the crystal's structure and ground state.", "Nearly all the compounds of Fr from which the hull is built are copies of like elements' compounds, so a missing competing phase is likelier than usual.", "r²SCAN binds monovalent Cu in halides too weakly against divalent Cu and the metal, by 0.3 to 0.5 eV for each Cu atom in our tests against measurement. So it makes the real CuCl, CuBr and CuI unstable, and halides with less Cu too stable.", "r²SCAN+U+rVV10 can choose the wrong magnetic order, or give one to a crystal that really has none."], "caution": "Some of these results are doubtful; see the notes after them.", "structure": {"cell": {"a": 7.013, "c": 10.758}, "sites": [["Fr", "4d", 0, 0.5, 0.25], ["Cu", "2a", 0, 0, 0], ["Mn", "2b", 0, 0, 0.5], ["Cl", "4e", 0, 0, 0.2796], ["Cl", "8h", 0.234, 0.234, 0]], "relaxed_in": "r²SCAN+U+rVV10 (U = 1.7 eV on Mn)", "starting_structure": "a guess, made by putting other elements into another crystal's structure, with its cell estimated from like compounds, by learned potentials and a fit to DFT's volumes"}, "values": {"refractive_index_at_long_wavelengths": 2.08, "electronic_permittivity": 4.35, "refractive_index_at_589_nm": 2.72, "refractive_index_at_589_nm_by_polarisation": {"across c": 3.07, "along c": 2.01}, "birefringence_at_long_wavelengths": 0.329, "birefringence_at_589_nm": 1.057, "abbe_number": null, "onset_of_direct_absorption_at_1_per_μm_eV": 1.9, "onset_above_band_gap_eV": 0.1, "onset_of_direct_absorption_at_10_per_μm_eV": 2.01, "direct_absorption_at_589_nm_per_μm": 14, "efficiency_of_an_ideal_solar_cell_0.5_μm_thick_by_direct_absorption_percent": 23.4}, "ground_state": {"method": "r²SCAN+U+rVV10", "program": "dft", "energy_above_hull_meV_per_atom": 17, "magnetic_order": "ferrimagnetic"}, "notes_on_the_results": {"notes": ["Every transition is moved up by 1.16 eV, which makes the least direct gap 1.90 eV, as in HSE06. The band gap in HSE06 is 1.80 eV, and without phonons nothing is absorbed between the two.", "The transition across r²SCAN+U+rVV10's least direct gap, at a point near k = (0.41, 0, 0), is weak: its Kane energy 2|p|²/m is 0.86 eV, as a mean over polarisations (1.3 across c and 0.00 along c). No transition at that point up to 3.0 eV higher has a mean Kane energy of 1 eV.", "Some polarisation reaches 1 per μm at 1.90 eV, and at 2.18 eV all of them do, a spread of 0.29 eV. By axis, it is first reached at 1.90 eV across c and 2.18 eV along c.", "Up to 9 eV, the mean ε₂, smoothed by 0.1 eV, has peaks of 4.9 at 2.3 eV, 0.96 at 3.9 eV, 0.26 at 5.1 eV and 1.8 at 6.8 eV.", "Light of 589 nm lies above the direct gap, so the index there is the real part of a complex one, which we haven't tested and which can change fast with the wavelength. The mean index doesn't rise from 656 nm to 486, where it is 2.75 and 1.53, so it has no Abbe number.", "The mean indices, the absorption, its onsets and the efficiency are from n and k averaged over the three principal polarisations, whose permittivities are the eigenvalues of the complex tensor. The electronic permittivity is the mean of those eigenvalues in the static limit, and so needn't be the mean index squared. At 589 nm the three polarisations have indices of 2.01, 3.07 and 3.07, and coefficients 4πk/λ of 0.46, 21 and 21 per μm. Where the polarisations differ much, a real film or powder can be far from their mean, depending on its grains' size and orientation.", "Sunlight (AM1.5G) offers 19.6 mA/cm² above the band gap of 1.80 eV, of which a film 500 nm thick on a mirror, with no reflection at its front, absorbs 17.0 by direct transitions. With only the radiative loss of a perfect absorber with that gap, a film's efficiency would be 23.4%. That is as uncertain as the absorption near the edge.", "The shift exceeds the gap that it corrects, so the strength of the absorption near the edge is uncertain. Where that absorption is strong, the index is uncertain too, even at long wavelengths. In a magnet one shift for all transitions is crude, and those within an ion's own shell, which colour many such crystals, are missing.", "The remaining notes are on the crystal's structure and ground state.", "The crystal's relaxation moved far from the starting structure.", "The gap depends on the magnetic order: on the k-points of the final runs in r²SCAN+U+rVV10, an order with opposed spins at +3.6 meV per Mn has a gap about 0.3 eV wider than the given order's.", "The crystal has moments on Cu, which has no U, and in our tests on such compounds the gap in r²SCAN+U+rVV10 was typically a third of HSE06's."]}, "run_times": {"this_property": ["HSE06 single point with band energies (10 atoms, 3×3×3 k-mesh, bands at 6 k-points, spin-polarised): 17 s on 16 vCPUs (AMD EPYC).", "r²SCAN+U+rVV10 single point with independent-particle optics, 2 runs (10 atoms, 144 k-points, spin-polarised): 81 s (1 k-point for the optics, 21 empty bands) and 10 min (53 empty bands, k·p interpolation between the k-points) on 16 vCPUs (Intel Xeon).", "Together these used 3.1 vCPU-hours."]}}